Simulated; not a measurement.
{"formula": "Bi3Mn4O12(NO3)", "space_group": "P312", "property": "band gap and magnetic moments under pressure", "method": {"name": "r²SCAN+U+rVV10 (U = 1.7 eV on Mn), from cells of slightly less and more volume with the shape and atoms relaxed, at 0 K", "program": "dft", "known_error": "In our tests of r²SCAN on nine mostly stiff crystals without moments, the gap's dE/d ln V was on average 1.0 eV from the measured one and its dE/dP 7 meV per GPa, though a soft crystal's error per GPa can be many times that, and those tests say nothing of a magnet's slopes."}, "notes": ["Its molecules, chains or layers are only weakly bound to one another, so the modulus, and any slope per GPa, is rough.", "The slopes leave out spin–orbit coupling, which can change them.", "The remaining notes are on the crystal's structure and ground state.", "In our tests on oxides, the gap in r²SCAN with a U missed measured ones by 0.5 eV on average, and was about as often too wide as too narrow.", "With spin–orbit coupling a gap in r²SCAN+U+rVV10 is usually too narrow, so it needn't be nearer the real one than the gap without.", "r²SCAN+U+rVV10 can choose the wrong magnetic order, or give one to a crystal that really has none."], "caution": "Some of these results are doubtful; see the notes after them.", "values": {"gap_slope_with_pressure_meV_per_GPa": -9.7, "gap_slope_with_log_volume_eV": 0.91, "least_direct_gap_slope_with_log_volume_eV": 0.91, "log_moment_slope_with_log_volume": 0.24, "hydrostatic_bulk_modulus_GPa": 93.5}, "structure": {"cell": {"a": 4.961, "c": 13.038}, "sites": [["Bi", "1a", 0, 0, 0], ["Bi", "2g", 0, 0, 0.3565], ["Mn", "2h", "1/3", "2/3", 0.1862], ["Mn", "2i", "2/3", "1/3", 0.1866], ["N", "1d", "1/3", "2/3", 0.5], ["O", "3k", 0.4792, 0.5208, 0.5], ["O", "6l", 0.0008, 0.3634, 0.7297], ["O", "6l", 0.3763, 0.0003, 0.1093]], "relaxed_in": "r²SCAN+U+rVV10 (U = 1.7 eV on Mn)", "starting_structure": "a calculated one from the Materials Project"}, "ground_state": {"method": "r²SCAN+U+rVV10", "program": "dft", "energy_above_hull_meV_per_atom": 0, "band_gap_eV": 1.58, "band_gap_with_spin_orbit_eV": 1.46, "magnetic_order": "antiferromagnetic"}, "notes_on_the_results": {"notes": ["With 2% less and more volume (steps of 0.02 in ln V), and the shape and atoms relaxed, in the same magnetic order, the pressure changes by +2.02 and −1.72 GPa, which is a bulk modulus of 93.5 GPa. Each 1% of volume changes a by 0.19% and c by 0.62%.", "The r²SCAN+U+rVV10 gap changes by −22 meV when squeezed and by +14 meV when stretched, so dE/d ln V is 0.91 eV and dE/dP is −9.7 meV per GPa. The two sides differ, so that slope is rough.", "The gap stays direct, so the least direct gap has nearly the same slope.", "The integral of the spin density's size, which is 0.56 μB per atom, changes by −0.48% when squeezed and by +0.46% when stretched, so d ln m/d ln V is 0.24.", "A slope of under 1 eV in the volume is within the method's error, so even its sign is unsure.", "The remaining notes are on the crystal's structure and ground state.", "The crystal's relaxation began in space group P3 with 23 atoms in the primitive cell, and ended within 0.03 Å of the higher symmetry of space group P312.", "The ground state's band edges weren't searched for again with spin–orbit coupling, so its gap with that may be too wide."]}, "run_times": {"this_property": ["r²SCAN+U+rVV10 relaxation in a fixed cell, 9 runs (46 atoms, 96 k-points, spin-polarised): from 1.8 min (1 step) to 6.0 min (7 steps) on 16 vCPUs (AMD EPYC), summing to 42 min.", "r²SCAN+U+rVV10 single point with band energies, 3 runs (46 atoms, 96 k-points, bands at 44 k-points, spin-polarised): 1.8 to 2.4 min each on 16 vCPUs (AMD EPYC), summing to 6.3 min.", "Together these used 13 vCPU-hours."]}}